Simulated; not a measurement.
{"formula": "BaB2S3O13", "space_group": "Pnma", "property": "phonon spectrum", "method": {"name": "harmonic phonons by finite displacements in r²SCAN", "program": "The DFT code for the forces and phonopy 4.13 for the dynamical matrices, with our own scripts for the force constants, their interpolation and the sums", "known_error": "In our tests of r²SCAN on insulators without moments, the highest optical frequency at Γ, without any longitudinal shift, was typically 1.3% from the measured one (91 crystals) and the entropy at 298 K 1.2% (62), with nine in ten within about 6 and 4%, but one soft polar mode was 30% too low. Those tests had phonopy's usual interpolation, and not this one, which hasn't been tested against measurement. It's least sure for the softest sound waves, which it can make too stiff or too soft, and so for the displacements, above all in layers, chains or molecules."}, "notes": ["The force constants are from frozen waves at 8 distinct wavevectors, on a superlattice that is at least 8 Å across. One further wave was calculated apart, and the interpolation doesn't use it.", "The LO–TO splitting is from Born charges and ε∞ found by perturbation theory with r²SCAN.", "On a superlattice under 10 Å across the displacements may be off by 5% or more, since it has few of the long waves on which they rest.", "The sums over the modes are given whether or not the crystal survives to each temperature, and leave out anharmonicity and thermal expansion.", "An instability between the calculated wavevectors could be missed, as could a weak one to a uniform strain.", "The Debye temperature is that of a Debye spectrum with the same mean frequency, and can lie far from the usual one, which rests on the sound waves.", "Wavevectors q are in the reciprocal axes of the conventional cell.", "The remaining notes are on the crystal's structure and ground state.", "The gap in r²SCAN is typically 20 to 30% too narrow, by our tests."], "structure": {"cell": {"a": 17.283, "b": 12.519, "c": 4.438}, "sites": [["Ba", "4c", 0.2166, 0.25, 0.0256], ["B", "8d", 0.0816, 0.6502, 0.5624], ["S", "4c", 0.0449, 0.25, 0.6381], ["S", "8d", 0.1497, 0.564, 0.0566], ["O", "4c", 0.0473, 0.25, 0.96], ["O", "4c", 0.1218, 0.25, 0.5081], ["O", "4c", 0.3813, 0.25, 0.0319], ["O", "8d", 0.0013, 0.1526, 0.5199], ["O", "8d", 0.0808, 0.6067, 0.8793], ["O", "8d", 0.1215, 0.5654, 0.3826], ["O", "8d", 0.165, 0.0453, 0.9824], ["O", "8d", 0.2152, 0.6356, 0.0225]], "relaxed_in": "r²SCAN", "starting_structure": "a calculated one from the Materials Project"}, "values": {"has_imaginary_modes": false, "highest_frequency_cm-1": 1380, "optical_frequencies_at_gamma_cm-1": [33, 36, 37, 43, 45, 45, 53, 64, 68, 68, 68, 71, 71, 72, 80, 85, 87, 87, 90, 91, 92, 101, 102, 105, 108, 109, 110, 111, 115, 122, 123, 123, 124, 125, 127, 144, 146, 146, 147, 149, 153, 174, 176, 178, 178, 178, 179, 179, 182, 195, 197, 197, 198, 212, 213, 214, 216, 216, 217, 224, 224, 235, 236, 236, 236, 258, 259, 259, 261, 302, 302, 303, 304, 316, 316, 317, 318, 343, 344, 345, 346, 361, 361, 361, 362, 399, 399, 400, 401, 408, 408, 409, 409, 447, 449, 449, 449, 450, 450, 450, 451, 487, 487, 495, 498, 516, 516, 520, 521, 527, 529, 531, 531, 536, 538, 539, 541, 550, 551, 552, 552, 573, 574, 574, 575, 600, 601, 601, 602, 606, 608, 610, 614, 620, 621, 621, 623, 659, 661, 666, 670, 677, 681, 682, 682, 709, 710, 711, 712, 734, 734, 745, 745, 796, 796, 796, 796, 804, 804, 804, 804, 893, 894, 896, 898, 906, 911, 916, 922, 947, 949, 953, 957, 958, 959, 959, 961, 962, 963, 963, 963, 1009, 1010, 1013, 1013, 1027, 1029, 1032, 1037, 1039, 1049, 1058, 1109, 1111, 1112, 1117, 1123, 1151, 1152, 1152, 1154, 1181, 1183, 1197, 1209, 1220, 1223, 1223, 1245, 1246, 1257, 1257, 1257, 1293, 1295, 1302, 1303, 1304, 1304, 1307, 1311, 1312, 1314, 1374, 1380], "frequencies_at_zone_boundary_cm-1": {"q = (1/2, 0, 0)": [19, 19, 31, 31, 39, 39, 47, 47, 49, 49, 59, 59, 68, 68, 69, 69, 77, 77, 82, 82, 86, 86, 90, 90, 102, 102, 108, 108, 110, 110, 112, 112, 123, 123, 124, 124, 140, 140, 146, 146, 146, 146, 156, 156, 176, 176, 178, 178, 178, 178, 181, 181, 196, 196, 198, 198, 212, 212, 215, 215, 217, 217, 224, 224, 235, 235, 236, 236, 259, 259, 259, 259, 302, 302, 304, 304, 316, 316, 318, 318, 343, 343, 345, 345, 361, 361, 361, 361, 399, 399, 400, 400, 409, 409, 409, 409, 448, 448, 449, 449, 450, 450, 450, 450, 487, 487, 496, 496, 516, 516, 520, 520, 529, 529, 531, 531, 538, 538, 540, 540, 550, 550, 552, 552, 574, 574, 575, 575, 600, 600, 602, 602, 608, 608, 614, 614, 620, 620, 622, 622, 660, 660, 668, 668, 680, 680, 682, 682, 709, 709, 712, 712, 734, 734, 745, 745, 796, 796, 796, 796, 804, 804, 804, 804, 893, 893, 898, 898, 908, 908, 919, 919, 947, 947, 956, 956, 958, 958, 959, 959, 962, 962, 963, 963, 1010, 1010, 1013, 1013, 1028, 1028, 1034, 1034, 1054, 1054, 1109, 1109, 1113, 1113, 1120, 1120, 1152, 1152, 1154, 1154, 1189, 1189, 1216, 1216, 1222, 1222, 1246, 1246, 1257, 1257, 1257, 1257, 1294, 1294, 1302, 1302, 1304, 1304, 1311, 1311, 1312, 1312, 1377, 1377], "q = (0, 1/2, 0)": [24, 24, 24, 24, 47, 47, 58, 58, 59, 59, 61, 61, 64, 64, 71, 71, 75, 75, 81, 81, 86, 86, 94, 94, 101, 101, 104, 104, 107, 107, 111, 111, 119, 119, 121, 121, 138, 138, 142, 142, 148, 148, 150, 150, 177, 177, 178, 178, 179, 179, 182, 182, 196, 196, 198, 198, 215, 215, 216, 216, 218, 218, 220, 220, 237, 237, 237, 237, 258, 258, 259, 259, 303, 303, 303, 303, 317, 317, 317, 317, 344, 344, 344, 344, 361, 361, 361, 361, 400, 400, 400, 400, 408, 408, 409, 409, 448, 448, 449, 449, 450, 450, 450, 450, 491, 491, 495, 495, 518, 518, 519, 519, 529, 529, 530, 530, 537, 537, 539, 539, 552, 552, 552, 552, 573, 573, 574, 574, 601, 601, 601, 601, 607, 607, 612, 612, 621, 621, 621, 621, 663, 663, 668, 668, 680, 680, 681, 681, 710, 710, 710, 710, 741, 741, 744, 744, 796, 796, 796, 796, 804, 804, 804, 804, 894, 894, 895, 895, 915, 915, 919, 919, 951, 951, 957, 957, 958, 958, 961, 961, 963, 963, 964, 964, 1012, 1012, 1013, 1013, 1029, 1029, 1030, 1030, 1052, 1052, 1081, 1081, 1117, 1117, 1123, 1123, 1152, 1152, 1153, 1153, 1182, 1182, 1203, 1203, 1219, 1219, 1229, 1229, 1255, 1255, 1255, 1255, 1299, 1299, 1299, 1299, 1304, 1304, 1307, 1307, 1358, 1358, 1379, 1379], "q = (1/2, 1/2, 0)": [39, 39, 39, 39, 45, 45, 45, 45, 58, 58, 58, 58, 69, 69, 69, 69, 80, 80, 80, 80, 85, 85, 85, 85, 102, 102, 102, 102, 108, 108, 108, 108, 127, 127, 127, 127, 139, 139, 139, 139, 148, 148, 148, 148, 178, 178, 178, 178, 181, 181, 181, 181, 196, 196, 196, 196, 216, 216, 216, 216, 219, 219, 219, 219, 237, 237, 237, 237, 259, 259, 259, 259, 303, 303, 303, 303, 317, 317, 317, 317, 344, 344, 344, 344, 361, 361, 361, 361, 400, 400, 400, 400, 409, 409, 409, 409, 449, 449, 449, 449, 450, 450, 450, 450, 492, 492, 492, 492, 519, 519, 519, 519, 530, 530, 530, 530, 538, 538, 538, 538, 552, 552, 552, 552, 574, 574, 574, 574, 601, 601, 601, 601, 610, 610, 610, 610, 621, 621, 621, 621, 665, 665, 665, 665, 681, 681, 681, 681, 710, 710, 710, 710, 742, 742, 742, 742, 796, 796, 796, 796, 804, 804, 804, 804, 895, 895, 895, 895, 916, 916, 916, 916, 953, 953, 953, 953, 959, 959, 959, 959, 963, 963, 963, 963, 1013, 1013, 1013, 1013, 1029, 1029, 1029, 1029, 1070, 1070, 1070, 1070, 1120, 1120, 1120, 1120, 1152, 1152, 1152, 1152, 1193, 1193, 1193, 1193, 1225, 1225, 1225, 1225, 1255, 1255, 1255, 1255, 1299, 1299, 1299, 1299, 1306, 1306, 1306, 1306, 1367, 1367, 1367, 1367], "q = (0, 0, 1/2)": [68, 68, 71, 71, 72, 72, 81, 81, 85, 85, 86, 86, 87, 87, 92, 92, 94, 94, 100, 100, 103, 103, 109, 109, 116, 116, 116, 116, 122, 122, 126, 126, 128, 128, 129, 129, 135, 135, 137, 137, 145, 145, 150, 150, 165, 165, 168, 168, 186, 186, 188, 188, 200, 200, 204, 204, 224, 224, 227, 227, 249, 249, 250, 250, 266, 266, 268, 268, 268, 268, 274, 274, 317, 317, 322, 322, 342, 342, 342, 342, 357, 357, 359, 359, 405, 405, 409, 409, 413, 413, 414, 414, 423, 423, 424, 424, 444, 444, 445, 445, 453, 453, 453, 453, 486, 486, 487, 487, 523, 523, 524, 524, 530, 530, 531, 531, 543, 543, 544, 544, 547, 547, 548, 548, 570, 570, 573, 573, 576, 576, 579, 579, 591, 591, 592, 592, 596, 596, 596, 596, 625, 625, 626, 626, 657, 657, 662, 662, 710, 710, 710, 710, 775, 775, 784, 784, 837, 837, 844, 844, 857, 857, 858, 858, 862, 862, 867, 867, 928, 928, 930, 930, 954, 954, 956, 956, 982, 982, 984, 984, 987, 987, 992, 992, 995, 995, 999, 999, 1007, 1007, 1008, 1008, 1081, 1081, 1083, 1083, 1152, 1152, 1154, 1154, 1167, 1167, 1171, 1171, 1183, 1183, 1186, 1186, 1189, 1189, 1204, 1204, 1209, 1209, 1212, 1212, 1299, 1299, 1299, 1299, 1310, 1310, 1311, 1311, 1341, 1341, 1344, 1344], "q = (1/2, 0, 1/2)": [69, 69, 69, 69, 74, 74, 81, 81, 85, 85, 85, 85, 88, 88, 91, 91, 93, 93, 98, 98, 108, 108, 110, 110, 111, 111, 115, 115, 124, 124, 126, 126, 128, 128, 129, 129, 135, 135, 137, 137, 146, 146, 150, 150, 166, 166, 167, 167, 186, 186, 187, 187, 202, 202, 202, 202, 225, 225, 226, 226, 249, 249, 249, 249, 266, 266, 268, 268, 271, 271, 272, 272, 317, 317, 322, 322, 342, 342, 342, 342, 357, 357, 359, 359, 406, 406, 407, 407, 413, 413, 414, 414, 423, 423, 424, 424, 444, 444, 445, 445, 453, 453, 453, 453, 486, 486, 487, 487, 523, 523, 524, 524, 530, 530, 531, 531, 543, 543, 544, 544, 547, 547, 549, 549, 570, 570, 572, 572, 578, 578, 578, 578, 591, 591, 592, 592, 596, 596, 596, 596, 625, 625, 625, 625, 657, 657, 661, 661, 710, 710, 710, 710, 775, 775, 784, 784, 837, 837, 844, 844, 857, 857, 858, 858, 862, 862, 867, 867, 929, 929, 930, 930, 954, 954, 956, 956, 982, 982, 984, 984, 987, 987, 992, 992, 996, 996, 999, 999, 1007, 1007, 1008, 1008, 1081, 1081, 1083, 1083, 1152, 1152, 1154, 1154, 1167, 1167, 1171, 1171, 1183, 1183, 1185, 1185, 1189, 1189, 1204, 1204, 1209, 1209, 1212, 1212, 1299, 1299, 1299, 1299, 1310, 1310, 1311, 1311, 1341, 1341, 1344, 1344], "q = (0, 1/2, 1/2)": [71, 71, 73, 73, 77, 77, 78, 78, 85, 85, 87, 87, 87, 87, 88, 88, 94, 94, 100, 100, 103, 103, 104, 104, 106, 106, 115, 115, 123, 123, 126, 126, 127, 127, 132, 132, 137, 137, 139, 139, 148, 148, 152, 152, 166, 166, 168, 168, 187, 187, 188, 188, 200, 200, 202, 202, 224, 224, 227, 227, 249, 249, 250, 250, 265, 265, 266, 266, 270, 270, 276, 276, 320, 320, 320, 320, 342, 342, 342, 342, 358, 358, 358, 358, 405, 405, 409, 409, 414, 414, 414, 414, 423, 423, 424, 424, 444, 444, 444, 444, 453, 453, 453, 453, 487, 487, 487, 487, 522, 522, 523, 523, 532, 532, 532, 532, 543, 543, 543, 543, 546, 546, 547, 547, 572, 572, 573, 573, 576, 576, 577, 577, 592, 592, 592, 592, 596, 596, 596, 596, 625, 625, 626, 626, 658, 658, 661, 661, 710, 710, 710, 710, 780, 780, 780, 780, 840, 840, 840, 840, 857, 857, 857, 857, 864, 864, 865, 865, 929, 929, 930, 930, 954, 954, 956, 956, 984, 984, 985, 985, 988, 988, 988, 988, 996, 996, 996, 996, 1007, 1007, 1008, 1008, 1082, 1082, 1082, 1082, 1152, 1152, 1154, 1154, 1169, 1169, 1170, 1170, 1183, 1183, 1184, 1184, 1196, 1196, 1197, 1197, 1210, 1210, 1212, 1212, 1302, 1302, 1302, 1302, 1308, 1308, 1309, 1309, 1341, 1341, 1343, 1343], "q = (1/2, 1/2, 1/2)": [72, 72, 72, 72, 77, 77, 77, 77, 86, 86, 86, 86, 88, 88, 88, 88, 96, 96, 96, 96, 103, 103, 103, 103, 111, 111, 111, 111, 123, 123, 123, 123, 131, 131, 131, 131, 138, 138, 138, 138, 149, 149, 149, 149, 167, 167, 167, 167, 187, 187, 187, 187, 201, 201, 201, 201, 226, 226, 226, 226, 250, 250, 250, 250, 265, 265, 265, 265, 273, 273, 273, 273, 320, 320, 320, 320, 342, 342, 342, 342, 358, 358, 358, 358, 407, 407, 407, 407, 414, 414, 414, 414, 424, 424, 424, 424, 444, 444, 444, 444, 453, 453, 453, 453, 487, 487, 487, 487, 523, 523, 523, 523, 532, 532, 532, 532, 543, 543, 543, 543, 546, 546, 546, 546, 573, 573, 573, 573, 577, 577, 577, 577, 592, 592, 592, 592, 596, 596, 596, 596, 625, 625, 625, 625, 659, 659, 659, 659, 710, 710, 710, 710, 780, 780, 780, 780, 840, 840, 840, 840, 857, 857, 857, 857, 865, 865, 865, 865, 929, 929, 929, 929, 955, 955, 955, 955, 985, 985, 985, 985, 988, 988, 988, 988, 996, 996, 996, 996, 1007, 1007, 1007, 1007, 1082, 1082, 1082, 1082, 1153, 1153, 1153, 1153, 1170, 1170, 1170, 1170, 1183, 1183, 1183, 1183, 1197, 1197, 1197, 1197, 1211, 1211, 1211, 1211, 1302, 1302, 1302, 1302, 1308, 1308, 1308, 1308, 1342, 1342, 1342, 1342]}, "dispersion_cm-1": {"(ζ, 0, 0)": {"ζ = 0": [0, 0, 0, 33, 36, 37, 43, 45, 45, 53, 64, 68, 68, 68, 71, 71, 72, 80, "…", 1311, 1312, 1314, 1374, 1380], "ζ = 1/4*": [10, 16, 24, 28, 37, 39, 42, 46, 51, 52, 58, 66, 68, 68, 70, "…", 1311, 1312, 1313, 1375, 1379], "ζ = 1/2": [19, 19, 31, 31, 39, 39, 47, 47, 49, 49, 59, 59, 68, 68, 69, 69, 77, 77, 82, 82, 86, 86, 91, 91, 102, 102, 108, 108, 110, 110, "…", 1302, 1302, 1304, 1304, 1311, 1311, 1312, 1312, 1377, 1377]}, "(0, ζ, 0)": {"ζ = 0": [0, 0, 0, 33, 36, 37, 43, 45, 45, 53, 64, 68, 68, 68, 71, 72, 72, "…", 1311, 1314, 1374, 1378, 1380], "ζ = 1/4*": [13, 13, 24, 32, 42, 45, 46, 48, 49, 55, 62, 67, 69, 69, 70, 71, "…", 1311, 1335, 1370, 1378, 1379], "ζ = 1/2": [24, 24, 24, 24, 47, 47, 58, 58, 59, 59, 61, 61, 64, 64, 71, 71, 75, 75, 81, 81, 86, 86, 94, 94, 101, 101, 104, 104, 107, 107, "…", 1299, 1299, 1304, 1304, 1307, 1307, 1358, 1358, 1379, 1379]}, "(0, 0, ζ)": {"ζ = 0": [0, 0, 0, 33, 36, 37, 43, 45, 45, 53, 64, 68, 68, 68, 71, 71, 72, 80, "…", 1311, 1312, 1332, 1374, 1380], "ζ = 1/4*": [45, 54, 56, 60, 64, 66, 68, 69, 70, 74, 76, 82, 85, 87, 87, 87, "…", 1324, 1329, 1337, 1348, 1355], "ζ = 1/2": [68, 68, 71, 71, 72, 72, 81, 81, 85, 85, 86, 86, 87, 87, 92, 92, 94, 94, 100, 100, 103, 103, 109, 109, 116, 116, 116, 116, 122, 122, "…", 1299, 1299, 1310, 1310, 1311, 1311, 1341, 1341, 1344, 1344]}}, "density_of_states": {"bin_width_cm-1": 100, "percent_of_modes": [9, 14, 8, 7, 9, 11, 7, 4, 5, 8, 5, 5, 4, 4]}, "mean_frequency_cm-1": 577, "mean_frequency_by_element_cm-1": {"Ba": 100, "B": 821, "S": 694, "O": 549}, "debye_temperature_of_the_mean_frequency_K": 1106, "widest_gap_cm-1": 35, "branch_groups": [{"branches": 72, "range_cm-1": [0, 276], "kinetic_energy_percent": {"O": 67, "Ba": 17, "S": 14}}, {"branches": 24, "range_cm-1": [302, 424], "kinetic_energy_percent": {"O": 89}}, {"branches": 8, "range_cm-1": [444, 453], "kinetic_energy_percent": {"O": 95}}, {"branches": 4, "range_cm-1": [478, 498], "kinetic_energy_percent": {"O": 85}}, {"branches": 16, "range_cm-1": [516, 561], "kinetic_energy_percent": {"O": 70, "S": 19, "B": 12}}, {"branches": 24, "range_cm-1": [568, 683], "kinetic_energy_percent": {"O": 71, "S": 21}}, {"branches": 4, "range_cm-1": [709, 712], "kinetic_energy_percent": {"O": 98}}, {"branches": 4, "range_cm-1": [734, 784], "kinetic_energy_percent": {"O": 68, "B": 19, "S": 13}}, {"branches": 16, "range_cm-1": [796, 932], "kinetic_energy_percent": {"O": 48, "B": 48}}, {"branches": 32, "range_cm-1": [944, 1171], "kinetic_energy_percent": {"O": 60, "B": 23, "S": 18}}, {"branches": 12, "range_cm-1": [1180, 1258], "kinetic_energy_percent": {"O": 59, "S": 30, "B": 11}}, {"branches": 12, "range_cm-1": [1293, 1380], "kinetic_energy_percent": {"O": 56, "S": 43}}], "zero_point_energy_meV_per_atom": 107.3, "vibrational_free_energy_meV_per_atom": {"50 K": 107, "100 K": 106, "200 K": 98, "298 K": 85, "600 K": 17, "1000 K": -122}, "vibrational_entropy_J_per_K_mol_atoms": {"50 K": 1.4, "100 K": 4.4, "200 K": 10.1, "298 K": 15.2, "600 K": 27.5, "1000 K": 38.7}, "isochoric_heat_capacity_J_per_K_mol_atoms": {"50 K": 2.8, "100 K": 6.0, "200 K": 10.8, "298 K": 14.4, "600 K": 20.5, "1000 K": 23.1}, "isochoric_specific_heat_at_298_K_J_per_g_K": 0.592, "mean_on_site_force_constant_N_per_m": {"Ba": 98, "B": 482, "S": 1276, "O": 412}, "rms_displacement_along_one_axis_at_298_K_Å": {"Ba": 0.092, "B": 0.092, "S": 0.088, "O": 0.115}, "rms_displacement_along_one_axis_at_0_K_Å": {"Ba": 0.038, "B": 0.054, "S": 0.042, "O": 0.062}, "rms_displacement_by_axis_at_298_K_Å": {"Ba": {"a": 0.088, "b": 0.098, "c": 0.089}, "B": {"a": 0.09, "b": 0.102, "c": 0.082}, "S": {"a": 0.09, "b": 0.097, "c": 0.077}, "O": {"a": 0.118, "b": 0.124, "c": 0.104}}}, "ground_state": {"method": "r²SCAN", "program": "dft", "energy_above_hull_meV_per_atom": 0, "magnetic_order": "none"}, "notes_on_the_results": {"notes": ["For the interpolation, each force constant, apart from the dipoles' part, which is summed by Ewald's method, is shared among its pair's periodic images, with weights that fall as the seventh power of their distance, and the shares are then adjusted to meet Born and Huang's conditions of rotational invariance and zero stress. That leaves the modes at the superlattice's own wavevectors as they were calculated.", "Calculated apart, the lowest mode is 29 cm⁻¹ at q = (0, 0, 1/6), where the interpolation gives 29.", "The optical frequencies at Γ are without the shift of the longitudinal modes, which takes none above the highest.", "The zone's boundary is listed only where a wave doubles the cell. The softest mode there has 45% of its kinetic energy on O, 30% on Ba and 20% on S, and moves the atoms mostly along b.", "The dispersion's lines are in the reciprocal axes of the conventional cell, and run from Γ up to the wave that doubles the primitive cell. A point with * is interpolated, which is least sure for the lowest branches, and can make a real mode imaginary, or an imaginary one real. At ζ = 0 the longitudinal modes have their shift for that direction. On a superlattice under 10 Å across, a low mode with * can be off by half or more, as one was in our test of HfVGe. Only the lowest and the highest modes are listed, and … stands for the rest."]}, "run_times": {"this_property": ["r²SCAN single point, 304 runs: from 24 s (76 atoms, 24 k-points) to 6.5 min (456 atoms, 4 k-points) on 16 vCPUs, summing to 8.0 h.", "r²SCAN DFPT permittivity and Born charges with their ground state (76 atoms, 12 k-points, further k-points of its own for the field's response): 63 s on 16 vCPUs (AMD EPYC).", "phonopy, phonon spectrum and thermal properties from given force constants (76 atoms): 22 s on 4 vCPUs (AMD EPYC).", "phonopy, phonon spectrum and thermal properties from given force constants (76 atoms): 6.8 min on 1 vCPU (Intel Xeon).", "phonopy, phonon density of states from given force constants (76 atoms): 41 s on 1 vCPU (Intel Xeon).", "phonopy, phonon dispersion from given force constants (76 atoms): 13 s on 1 vCPU (Intel Xeon).", "Together these used 128 vCPU-hours."]}}